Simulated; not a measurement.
{"formula": "MgCrRh6", "space_group": "P4/mmm", "property": "magnetic ground state among collinear orders", "method": {"name": "r²SCAN", "program": "dft", "known_error": "On metals of V to Ni other than oxides and halides in our tests, it told rightly whether a magnet has a net moment or is an antiferromagnet in 82 of 96, made strong magnets' net moments 14% too large on average, and gave moments to 13 of 22 that have no magnetic order. Its competing phases and elements may have used any of our builds. Put on one zero, their energies agreed within 0.13 meV per atom in nine of ten, but about one magnetic run in fifty ended in another state."}, "notes": ["The moments are spins alone, and a site's is that within a sphere whose radius is about 0.4 of its atom's shortest bond.", "r²SCAN puts the magnetic metals Cr, Fe and Co too low in energy beside many of their compounds, so one that has been made can seem unstable, most of all where that element is among its competing phases.", "Plain r²SCAN's moments in the antiferromagnetic metals that we tested were about right where the measured ones are large, but 1 to 2 μB too high where those are about 2 μB or less. Plain r²SCAN also gives moments, small or large, to many metals that have no magnetic order."], "caution": "Some of these results are doubtful; see the notes after them.", "values": {"magnetic_order": "antiferromagnetic", "kind_of_order_is_decided_in_this_method": true, "net_moment_μB_per_formula_unit": 0.0, "site_moments_μB": {"Cr": [2.57, -2.57]}, "list_of_orders": [{"order": "the ground state's order (spins opposed in all of the Cr–Cr pairs at 3.81 Å and none at 7.65 Å)", "energy_meV_per_magnetic_atom": -31}, {"order": "spins opposed in all of the Cr–Cr pairs at 3.81 Å and all at 7.65 Å", "energy_meV_per_magnetic_atom": -15.5}, {"order": "parallel spins", "energy_meV_per_magnetic_atom": 0}, {"order": "spins opposed in none of the Cr–Cr pairs at 3.81 Å and all at 7.65 Å", "energy_meV_per_magnetic_atom": 5.2}]}, "structure": {"cell": {"a": 3.808, "c": 7.65}, "sites": [["Mg", "1a", 0, 0, 0], ["Cr", "1b", 0, 0, 0.5], ["Rh", "1c", 0.5, 0.5, 0], ["Rh", "1d", 0.5, 0.5, 0.5], ["Rh", "4i", 0, 0.5, 0.2587]], "relaxed_in": "r²SCAN", "starting_structure": "a calculated one from the Alexandria database"}, "ground_state": {"method": "r²SCAN", "program": "dft", "energy_above_hull_meV_per_atom": 27}, "notes_on_the_results": {"notes": ["By their coarse meshes of k-points, the list's energies can be several meV off.", "Spins are opposed in all of the Cr–Cr pairs at 3.81 Å and in none at 5.39 Å. The spins form alternating (110) layers, 2.7 Å apart.", "This is the lowest state found from seven collinear starts. The list's distances and energies, per Cr, are from rougher runs with fewer k-points, on the structure relaxed from parallel spins. With the full k-points, and relaxed only where that promised a gain, this state lies 34 meV per Cr below parallel spins. Relaxing this order promised next to no gain, so its structure is the one to which the parallel start relaxed. The list leaves out further states, from +120 up."]}}